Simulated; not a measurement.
{"formula": "ZrTiFe2", "space_group": "P4/mmm", "property": "relaxed structure and formation energy", "method": {"name": "r²SCAN", "program": "dft", "known_error": "On magnetic metals in our tests, it missed measured formation enthalpies by 0.08 eV per atom and volumes by 2% on average. Its competing phases and elements may have used any of our builds. Put on one zero, their energies agreed within 0.13 meV per atom in nine of ten, but about one magnetic run in fifty ended in another state."}, "notes": ["A learned potential took the relaxation's first steps, and DFT finished it. No distortion of lower symmetry was looked for, except any that an order of spins or orbitals brings, so the crystal may be unstable against one.", "The hull is built from a list of measured and predicted phases of these elements, in the same method. Most of those were relaxed by a learned potential and then loosely by DFT, which in a few left the potential's cell as it was.", "In our tests the cohesive energies of 22 transition metals missed by 0.4 eV per atom on average, and a compound carries its elements' errors in proportion.", "The states at the Fermi level are averaged over about 0.1 eV.", "Our list of phases has no other structure of this formula, so none was compared.", "r²SCAN puts the magnetic metals Cr, Fe and Co too low in energy beside many of their compounds, so one that has been made can seem unstable, most of all where that element is among its competing phases. In our tests, the formation energies of CoSb, Co₂P, Zr₂Co, HfCo₂, FeGe, FeSi and Cr₃Si lay about 0.1 to 0.2 eV per atom above measured ones, but those of Pt's alloys with Cr or Fe (CrPt₃, FePt, FePt₃ and Fe₃Pt) lay about as far below.", "r²SCAN can give a metal moments that are too large, or that the real one lacks, and can choose the wrong order."], "structure": {"cell": {"a": 3.116, "c": 6.255}, "sites": [["Zr", "1a", 0, 0, 0], ["Ti", "1b", 0, 0, 0.5], ["Fe", "2h", 0.5, 0.5, 0.2686]], "relaxed_in": "r²SCAN", "before_relaxation": {"source": "a calculated one from the Alexandria database", "space_group": "P4/mmm", "cell": {"a": 3.055, "c": 6.179}, "sites": [["Zr", "1a", 0, 0, 0], ["Ti", "1b", 0, 0, 0.5], ["Fe", "2h", 0.5, 0.5, 0.2683]]}}, "values": {"formation_energy_eV_per_atom": -0.083, "energy_above_hull_meV_per_atom": 106, "cohesive_energy_eV_per_atom": 5.01, "band_gap_eV": 0.0, "states_at_fermi_level_per_eV_per_atom": 0.81, "unenhanced_sommerfeld_coefficient_mJ_per_K2_per_mol_of_atoms": 1.91, "density_g_per_cm3": 6.86, "volume_Å3_per_atom": 15.19, "magnetic_order": "ferrimagnetic", "kind_of_order_is_decided_in_this_method": true, "net_moment_μB_per_formula_unit": 1.48, "dimensions_of_bonding": 3, "is_polar": false, "nearest_neighbours_Å": {"Ti–Fe": 2.64, "Zr–Fe": 2.77}, "neighbours": {"Zr": "8 Fe at 2.77 Å, 4 Zr at 3.12 Å and 2 Ti at 3.13 Å", "Ti": "8 Fe at 2.64 Å, 4 Ti at 3.12 Å and 2 Zr at 3.13 Å", "Fe": "4 Ti at 2.64 Å, 4 Zr at 2.77 Å and 5 Fe (1 at 2.89 and 4 at 3.12 Å)"}, "lowest_mixture_of_other_formulas": [{"formula": "TiFe", "space_group": "Pm-3m", "share_of_atoms": 0.5, "formation_energy_eV_per_atom": -0.228, "structure_is_from": "the Materials Project"}, {"formula": "ZrFe2", "space_group": "Fd-3m", "share_of_atoms": 0.375, "formation_energy_eV_per_atom": -0.199, "structure_is_from": "the Materials Project"}, {"formula": "Zr", "share_of_atoms": 0.125}], "energy_above_that_mixture_meV_per_atom": 106}, "notes_on_the_results": {"notes": ["The formation energy is relative to ω-Zr (lower in r²SCAN than its usual form), ω-Ti (lower in r²SCAN than its usual form) and ferromagnetic bcc Fe."]}, "run_times": {"relaxation_and_ground_state": ["The learned potential PET-OMat, first guess at the structure, which DFT may not use (4 atoms): 8 s on 4 vCPUs (AMD EPYC).", "r²SCAN single point, 3 runs (4 atoms, spin-polarised): from 7 s (192 k-points) to 17 s (512 k-points, light settings) on 4 vCPUs (AMD EPYC), summing to 40 s.", "r²SCAN relaxation, 3 runs (4 atoms): from 12 s (576 k-points, 6 steps) to 23 s (576 k-points, spin-polarised, 6 steps) on 4 vCPUs (AMD EPYC), summing to 53 s.", "r²SCAN relaxation, 5 runs (6 steps): from 13 s (8 atoms, 294 k-points, spin-polarised) to 21 s (4 atoms, 3,584 k-points, spin-polarised) on 16 vCPUs (AMD EPYC), summing to 77 s.", "r²SCAN single point, 19 runs (light settings): from 6 s (4 atoms, 512 k-points) to 47 s (8 atoms, 256 k-points, spin-polarised) on 4 vCPUs (AMD EPYC), summing to 4.9 min.", "r²SCAN single point with band energies (4 atoms, 3,388 k-points, bands at 306 k-points, spin-polarised): 11 s on 16 vCPUs (AMD EPYC).", "Together these used 50 vCPU-minutes."]}}